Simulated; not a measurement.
{"material": "amorphous La₂Si₂O₇", "defect": "As in place of Si", "method": "These results are calculated by density functional theory, in the hybrid HSE06 unless a key names another functional. The film is modelled by 6 periodic cells, with no surface, which were chosen from 8 for a low energy, a wide gap and few dangling bonds. First the learned potential PET-MAD-S 1.6 quenched them from the melt at about 70 K/ps, with springs to keep hot anions from pairing. r²SCAN then aged each by keeping whichever of over 100 local disturbances lowered it, and r²SCAN+rVV10 relaxed it to zero stress. Plain r²SCAN then relaxed its atoms once more. Each site is a random Si atom of a cell. The film only relaxes about the defect, and isn't melted or annealed with it, so an impurity that was there during growth may be bonded otherwise. Our plane-wave PAW DFT code relaxed each charge at fixed volume and spin, first in r²SCAN (500 eV) from distorted starts and from the neighbouring charges' structures, and then in HSE06 (450 eV) from the best of those, at Γ. Spin–orbit coupling and zero-point motion are left out. Charged cells have Kumagai and Oba's correction, and vertical levels that of Gake et al., both in our own code, with the film's dielectric constants from perturbation theory in r²SCAN, at Γ in one to three of its cells.", "known_error": "In our tests, mostly on vacancies, H and main-group guests in oxides and nitrides, a site's thermodynamic level in HSE06 moved by 0.05 eV in VASP at the same structures (root mean square), by 0.2 in a cell four times as large, and by 0.2 with 60% more starts, which moved a mean of six sites by 0.1. Most hardly moved, and a few by 1 eV or more. Those starts moved HSE06's vertical levels by 0.4 eV, and formation energies in both HSE06 and r²SCAN by 0.2, apart from two sites in Si₃N₄. Where we compared them, HSE06's gaps of such cells lay from about 1.5 eV under measured ones (SiO₂ and AlN) to about 1 over (Nb₂O₅), so whether a level near an edge is in a real film's gap isn't settled.", "check_against_measurements": "In HSE06, eleven vertical levels in amorphous oxides were 0.9 eV from measured absorption, photoemission and detrapping energies (root mean square), which misses our bar of 0.6, though an absorption also has the attraction that these leave out. The error in a change was 1.2 eV, against 2.1 for predicting none. HSE06's thermodynamic levels in two silicate glasses failed against redox potentials in melts: under 80% of pairs were in order, and changes were worse than predicting none. A melt compensates each charge and these cells don't, and the errors follow the defect's charge, by about 1 eV for each unit.", "definitions": "A level is the Fermi level at which two relaxed charges are equal in energy, whatever barrier lies between them. A vertical level keeps the atoms of its first charge, and has no attraction between electron and hole. Each method's edges are its own highest filled and lowest empty levels of the same cell with nothing added. They can be tail states, and they and the film's own traps can lie on the miscoordinated atoms that a fast quench leaves. U is the level at which a charge gains an electron less that at which it loses one. It is given only at sites where every carrier is on or beside the defect, and the spin on the As changes in both steps with no bond between anions made or broken, so its mean needn't be the difference of the mean levels. A carrier counts as spread if under about half of it lies in a sphere of 15 atoms' volume. So small a cell can't hold a shallow, hydrogen-like state. A state with no unpaired electron is spin-restricted. Each method has its own state of each charge, which is the lowest that it found, except that one with a spread carrier has to be 0.7 eV lower to count, and one with a carrier trapped elsewhere 0.5 eV. Charges that weren't tried can be lower, as the film itself can trap further carriers. A bond is any contact within 0.45 Å of the covalent radii's sum that no third atom bridges at over 80°. Formation energies have the Fermi level at the method's own valence edge, and exchange atoms with black As and Si. They leave out what the glass itself gained, where undoing the defect shows a gain. If the As held all the change, its formal valence would be the charge plus 4. An atom's spin or share is that in its Voronoi cell.", "charges_tried": ["+1", "0", "−1"], "site": "4 of 6", "place_angstrom": [6.13, 5.0, 1.11], "bonds_of_the_Si_that_was_there_in_r2scan": "O at 1.60, O at 1.63, O at 1.66, O at 1.67 Å", "the_host_cells_atoms_by_number_of_bonds_in_r2scan": {"La": {"7": 9, "8": 11}, "O": {"2": 6, "3": 37, "4": 27}, "Si": {"4": 20}}, "structure_before_relaxing_made_from_the_r2scan_host": {"lattice_angstrom": [[11.594, 0.433, 0.045], [0.423, 11.785, 0.27], [0.039, 0.266, 11.547]], "positions_angstrom": {"La1": [11.69, 1.93, 10.13], "La2": [5.4, 6.69, 3.81], "La3": [5.54, 3.78, 9.03], "La4": [1.68, 7.11, 2.46], "La5": [2.42, 5.55, 10.55], "La6": [10.77, 10.12, 4.49], "La7": [8.14, 5.8, 6.64], "La8": [7.86, 1.91, 0.59], "La9": [6.94, 9.87, 1.71], "La10": [2.31, 8.51, 5.87], "La11": [8.22, 9.17, 9.61], "La12": [11.23, 7.42, 8.13], "La13": [4.3, 11.31, -0.35], "La14": [8.88, 5.69, 10.52], "La15": [5.72, 9.76, 6.34], "La16": [11.24, 1.86, 6.17], "La17": [9.52, 6.13, 2.95], "La18": [7.69, 0.69, 6.08], "La19": [2.5, 3.75, 3.77], "La20": [3.79, 1.37, 6.9], "O21": [11.83, 5.57, 4.06], "O22": [1.17, 5.06, 8.59], "O23": [5.04, 6.18, 0.65], "O24": [7.42, 1.89, 9.53], "O25": [5.51, 12.78, 9.32], "O26": [6.96, 2.61, 4.5], "O27": [6.04, 2.8, 6.89], "O28": [5.96, 5.86, 8.06], "O29": [0.39, 9.15, 11.38], "O30": [3.55, 8.46, 3.29], "O31": [6.94, 7.68, 5.48], "O32": [5.33, 1.5, 0.43], "O33": [8.02, 8.3, 3.1], "O34": [1.81, 0.94, 11.66], "O35": [9.4, 1.95, 4.73], "O36": [0.67, 3.67, 10.91], "O37": [2.05, 1.39, 5.09], "O38": [5.17, 3.83, 1.8], "O39": [0.91, 8.43, 4.11], "O40": [6.08, 4.99, 5.26], "O41": [8.93, 7.01, 8.53], "O42": [1.37, 4.0, 6.07], "O43": [10.89, 7.77, 1.8], "O44": [10.59, 5.49, 6.58], "O45": [0.71, 11.15, 8.43], "O46": [10.34, 11.55, 6.72], "O47": [8.82, 4.54, 4.57], "O48": [3.11, 2.29, 1.72], "O49": [8.54, 3.02, 2.39], "O50": [0.53, 2.5, 1.81], "O51": [6.31, 8.57, 8.31], "O52": [4.29, 7.69, 7.0], "O53": [1.46, 4.9, 1.29], "O54": [5.73, 9.53, 3.85], "O55": [9.49, 2.04, 7.83], "O56": [4.49, 10.74, 1.95], "O57": [4.0, 3.8, 10.99], "O58": [3.32, 5.77, 3.69], "O59": [3.26, 3.56, 8.01], "O60": [9.45, 9.68, 0.51], "O61": [6.91, 4.52, 11.41], "O62": [11.02, 10.83, 2.35], "O63": [8.01, 4.22, 8.55], "O64": [0.96, 11.17, 5.2], "O65": [8.16, 10.04, 5.28], "O66": [7.0, 11.34, 10.95], "O67": [2.44, 0.51, 9.03], "O68": [9.53, 3.19, 10.31], "O69": [7.12, 7.39, 10.9], "O70": [3.52, 10.73, 4.56], "O71": [10.12, 7.74, 10.82], "O72": [5.87, 11.94, 6.24], "O73": [5.31, 8.88, 0.04], "O74": [7.66, 11.35, 8.43], "O75": [1.63, 0.33, 2.7], "O76": [1.45, 7.59, 9.46], "O77": [4.32, 2.97, 4.97], "O78": [2.56, 7.76, 11.76], "O79": [3.18, 10.48, 7.41], "O80": [0.26, 9.03, 6.87], "O81": [9.88, 0.77, 11.46], "O82": [1.09, 6.57, 6.18], "O83": [2.54, 9.91, 10.04], "O84": [10.27, 9.83, 8.85], "O85": [8.49, 11.58, 1.96], "O86": [7.05, 5.7, 2.22], "O87": [4.61, 7.21, 9.77], "O88": [10.37, 4.9, 1.03], "O89": [0.79, 2.45, 7.99], "O90": [9.53, 7.72, 5.08], "Si91": [0.27, 3.86, 0.87], "Si92": [10.62, 8.49, 0.39], "Si93": [7.01, 12.23, 9.6], "Si94": [9.93, 11.14, 1.26], "Si95": [1.67, 3.8, 7.73], "Si96": [8.14, 8.49, 4.73], "Si97": [11.13, 10.62, 7.77], "Si98": [1.75, 8.6, 10.66], "Si99": [2.35, 10.9, 8.71], "Si100": [4.25, 9.9, 3.3], "Si101": [8.48, 3.08, 3.99], "Si102": [5.8, 3.42, 5.39], "Si103": [5.27, 7.3, 8.23], "Si104": [5.52, 7.63, 11.11], "Si105": [1.83, 0.02, 4.26], "Si106": [8.7, 2.83, 8.96], "Si107": [11.91, 5.7, 5.68], "Si108": [1.73, 1.4, 1.53], "Si109": [4.41, 2.76, 0.8], "As110": [6.13, 5.0, 1.11]}}, "gap_in_hse06_ev": 5.71, "gap_in_r2scan_ev": 4.49, "levels": [{"charges": "+1/0", "above_valence_edge_in_hse06_ev": 3.6, "below_conduction_edge_in_hse06_ev": 2.12, "above_valence_edge_in_r2scan_ev": 2.62}, {"charges": "0/−1", "above_valence_edge_in_hse06_ev": 2.12, "below_conduction_edge_in_hse06_ev": 3.6, "above_valence_edge_in_r2scan_ev": 1.26}, {"charges": "+1/−1", "above_valence_edge_in_hse06_ev": 2.86, "below_conduction_edge_in_hse06_ev": 2.86, "above_valence_edge_in_r2scan_ev": 1.94}], "vertical_levels": [{"from_charge": "0", "to_charge": "+1", "above_valence_edge_in_hse06_ev": 0.73, "below_conduction_edge_in_hse06_ev": 4.99}, {"from_charge": "0", "to_charge": "−1", "above_valence_edge_in_hse06_ev": 4.27, "below_conduction_edge_in_hse06_ev": 1.44}, {"from_charge": "−1", "to_charge": "0", "above_valence_edge_in_hse06_ev": 0.47, "below_conduction_edge_in_hse06_ev": 5.24}], "u_by_charge_in_hse06_ev": {"0": -1.48}, "gained_by_the_glass_itself_in_hse06_ev": 0.5, "gained_by_the_glass_itself_in_r2scan_ev": 0.31, "states_in_hse06": [{"charge": "+1", "unpaired_electrons": 0, "lowest_of_the_charges_tried_at_fermi_levels": "below 2.86 eV", "formation_energy_in_r2scan_ev": 3.48, "correction_included_in_hse06_ev": 0.21, "bonds_of_the_added_As": "O at 1.66, O at 1.67, O at 1.68, O at 1.74 Å", "unpaired_electrons_tried_in_either_method": [0], "starts": {"HSE06": 2, "r²SCAN": 12}, "largest_force_ev_per_angstrom": 0.01, "relaxed_positions_of_atoms_that_moved_over_0.15_angstrom": {"La1": [11.87, 1.69, 10.23], "La3": [5.94, 3.99, 9.47], "La4": [1.49, 7.38, 2.24], "La5": [2.27, 5.36, 10.02], "La6": [10.84, 10.25, 4.38], "La8": [8.25, 1.96, 0.71], "La9": [7.25, 10.05, 1.89], "La10": [2.4, 8.14, 5.69], "La11": [8.26, 9.05, 9.46], "La12": [11.02, 7.63, 7.54], "La13": [4.28, 11.45, -0.12], "La14": [9.8, 5.47, 10.14], "La15": [5.29, 9.9, 6.39], "La16": [11.09, 1.78, 6.05], "La17": [9.63, 5.56, 3.03], "La18": [7.52, 0.59, 6.38], "La19": [2.77, 4.08, 3.72], "La20": [3.71, 1.68, 7.31], "O21": [12.04, 5.46, 3.8], "O22": [0.06, 4.91, 8.47], "O23": [5.11, 6.85, 0.52], "O24": [7.52, 2.0, 9.72], "O25": [5.51, 13.06, 9.73], "O26": [6.74, 2.5, 4.74], "O27": [5.92, 3.03, 7.18], "O29": [0.37, 8.53, 11.62], "O30": [3.12, 9.03, 2.31], "O31": [7.29, 7.52, 5.24], "O32": [6.13, 2.92, 0.4], "O33": [8.53, 9.24, 3.6], "O34": [1.78, 0.81, 12.06], "O35": [9.09, 1.56, 4.66], "O36": [0.78, 3.54, 10.85], "O37": [2.09, 1.02, 5.71], "O38": [4.49, 4.29, 2.18], "O39": [0.81, 8.23, 4.14], "O42": [0.64, 3.77, 6.05], "O43": [10.5, 7.51, 1.94], "O44": [10.32, 6.09, 5.67], "O45": [0.69, 11.29, 8.24], "O47": [8.84, 4.18, 4.92], "O48": [3.7, 2.06, 1.01], "O49": [8.4, 3.22, 2.62], "O50": [1.26, 2.9, 1.85], "O52": [4.41, 7.51, 6.79], "O53": [1.35, 5.3, 0.77], "O54": [5.23, 9.01, 3.95], "O55": [9.24, 1.91, 7.68], "O56": [4.99, 10.91, 2.16], "O57": [4.16, 4.41, 11.01], "O58": [3.19, 6.35, 3.87], "O59": [2.48, 3.87, 8.14], "O61": [7.38, 5.78, 10.99], "O62": [11.4, 10.5, 2.15], "O63": [8.27, 4.22, 8.64], "O64": [0.82, 11.65, 4.54], "O65": [7.5, 10.2, 5.79], "O66": [6.95, 11.85, 11.52], "O67": [2.44, 0.34, 9.09], "O68": [9.78, 2.98, 10.23], "O69": [7.34, 8.5, 11.73], "O70": [3.37, 10.65, 4.46], "O71": [9.82, 7.65, 10.9], "O72": [5.63, 12.06, 6.72], "O73": [4.76, 9.28, -0.66], "O74": [7.58, 11.39, 8.93], "O75": [2.47, 1.16, 3.12], "O76": [1.16, 7.37, 9.32], "O77": [4.15, 3.13, 5.29], "O78": [2.76, 7.82, 11.33], "O79": [3.12, 10.14, 7.52], "O80": [0.53, 9.19, 6.73], "O81": [10.16, 0.66, 11.43], "O82": [1.24, 6.22, 6.15], "O83": [1.91, 9.89, 9.98], "O84": [10.38, 9.8, 8.72], "O85": [8.96, 11.68, 2.08], "O86": [7.27, 6.33, 2.11], "O87": [4.37, 7.21, 9.52], "O88": [10.53, 4.53, 1.1], "O89": [0.37, 2.28, 8.05], "O90": [9.6, 8.7, 5.92], "Si91": [0.52, 3.93, 0.78], "Si92": [10.38, 8.27, 0.54], "Si93": [6.98, 12.41, 10.0], "Si94": [10.24, 11.04, 1.24], "Si95": [0.92, 3.75, 7.72], "Si96": [8.21, 8.87, 5.15], "Si97": [11.19, 10.64, 7.63], "Si98": [1.48, 8.43, 10.46], "Si99": [2.24, 10.81, 8.65], "Si100": [4.14, 9.91, 3.13], "Si101": [8.28, 2.86, 4.19], "Si102": [5.69, 3.45, 5.62], "Si104": [4.34, 8.05, 10.93], "Si105": [1.96, 0.19, 4.34], "Si106": [8.81, 2.72, 8.95], "Si107": [11.83, 5.67, 5.39], "Si108": [2.24, 1.6, 1.59], "Si109": [4.66, 3.42, 0.84], "As110": [6.84, 6.66, 0.53]}}, {"charge": "0", "unpaired_electrons": 1, "carriers": "on or beside the defect", "formation_energy_in_r2scan_ev": 6.1, "bonds_of_the_added_As": "O at 1.72, O at 1.73, O at 1.76, O at 2.10 Å", "atoms_with_most_spin": [{"atom": "As110", "spin": 0.39}, {"atom": "O61", "spin": 0.21, "from_the_added_atom_angstrom": 1.8, "bonds": "As at 1.76, La at 2.37, La at 2.68 Å"}, {"atom": "O23", "spin": 0.21, "from_the_added_atom_angstrom": 2.1, "bonds": "Si at 1.64, As at 2.10, La at 2.63 Å"}], "unpaired_electrons_tried_in_either_method": [1], "starts": {"HSE06": 1, "r²SCAN": 23}, "largest_force_ev_per_angstrom": 0.041, "relaxed_positions_of_atoms_that_moved_over_0.15_angstrom": {"La1": [11.84, 1.71, 10.27], "La2": [5.47, 6.54, 3.57], "La3": [5.99, 3.99, 9.48], "La4": [1.5, 7.43, 2.17], "La5": [2.33, 5.38, 9.97], "La6": [10.87, 10.21, 4.34], "La7": [7.95, 5.78, 6.62], "La8": [8.19, 1.89, 0.69], "La9": [7.21, 9.81, 1.66], "La10": [2.51, 8.02, 5.58], "La11": [8.33, 9.0, 9.44], "La12": [11.07, 7.62, 7.52], "La13": [4.27, 11.54, -0.02], "La14": [9.85, 5.41, 10.07], "La15": [5.31, 9.85, 6.46], "La16": [11.1, 1.78, 6.07], "La17": [9.61, 5.58, 2.93], "La18": [7.55, 0.55, 6.32], "La19": [2.74, 4.08, 3.78], "La20": [3.72, 1.57, 7.29], "O21": [12.0, 5.41, 3.81], "O22": [0.18, 4.96, 8.45], "O23": [5.04, 7.28, 1.09], "O24": [7.5, 1.96, 9.68], "O25": [5.49, 12.99, 9.71], "O26": [6.7, 2.54, 4.73], "O27": [5.87, 3.05, 7.19], "O29": [0.41, 8.61, 11.54], "O30": [2.96, 9.23, 2.29], "O31": [7.21, 7.53, 5.17], "O32": [6.07, 2.8, 0.41], "O33": [8.45, 9.16, 3.48], "O34": [1.71, 0.83, 12.13], "O35": [9.09, 1.68, 4.72], "O36": [0.81, 3.57, 10.83], "O37": [2.01, 1.09, 5.71], "O38": [4.51, 4.27, 2.2], "O39": [0.82, 8.19, 4.13], "O40": [5.92, 5.0, 5.27], "O41": [9.02, 6.97, 8.37], "O42": [0.69, 3.73, 6.05], "O43": [10.57, 7.5, 1.83], "O44": [10.33, 6.02, 5.78], "O45": [0.72, 11.32, 8.22], "O46": [10.39, 11.44, 6.53], "O47": [8.69, 4.32, 4.8], "O48": [3.64, 2.08, 1.02], "O49": [8.39, 3.14, 2.58], "O50": [1.25, 2.98, 1.85], "O52": [4.15, 7.63, 7.29], "O53": [1.38, 5.35, 0.71], "O54": [4.85, 8.81, 4.16], "O55": [9.25, 1.78, 7.7], "O56": [5.1, 10.76, 2.3], "O57": [4.19, 4.43, 11.03], "O58": [3.17, 6.33, 3.83], "O59": [2.52, 3.8, 8.15], "O60": [9.52, 9.62, 0.39], "O61": [7.68, 5.4, 11.03], "O62": [11.32, 10.42, 2.1], "O63": [8.31, 4.15, 8.51], "O64": [0.79, 11.68, 4.48], "O65": [7.51, 10.17, 5.72], "O66": [6.96, 11.81, 11.48], "O67": [2.37, 0.48, 9.24], "O68": [9.74, 2.94, 10.21], "O69": [7.4, 8.16, 11.52], "O70": [3.36, 10.74, 4.49], "O71": [10.01, 7.61, 10.75], "O72": [5.7, 12.04, 6.66], "O73": [4.8, 9.42, -0.49], "O74": [7.58, 11.34, 8.89], "O75": [2.45, 1.25, 3.15], "O76": [1.29, 7.39, 9.3], "O77": [4.11, 3.06, 5.3], "O78": [2.8, 7.91, 11.38], "O79": [3.3, 10.55, 7.56], "O80": [0.65, 9.19, 6.71], "O81": [10.13, 0.61, 11.41], "O82": [1.26, 6.18, 6.09], "O83": [2.02, 9.91, 9.91], "O84": [10.45, 9.78, 8.65], "O85": [8.87, 11.56, 1.99], "O86": [7.43, 6.24, 2.07], "O87": [4.7, 7.24, 9.94], "O88": [10.55, 4.56, 1.04], "O89": [0.31, 2.32, 8.08], "O90": [9.6, 8.64, 5.79], "Si91": [0.54, 3.98, 0.74], "Si92": [10.46, 8.24, 0.42], "Si93": [6.97, 12.36, 9.96], "Si94": [10.18, 10.97, 1.18], "Si95": [0.96, 3.73, 7.72], "Si96": [8.18, 8.84, 5.05], "Si97": [11.28, 10.62, 7.59], "Si98": [1.57, 8.47, 10.42], "Si100": [4.06, 9.9, 3.2], "Si101": [8.22, 2.92, 4.17], "Si102": [5.63, 3.46, 5.63], "Si103": [5.29, 7.33, 8.38], "Si104": [4.42, 8.17, 11.27], "Si105": [1.92, 0.25, 4.35], "Si106": [8.81, 2.67, 8.91], "Si107": [11.82, 5.62, 5.4], "Si108": [2.18, 1.65, 1.61], "Si109": [4.65, 3.41, 0.85], "As110": [6.8, 6.34, 0.45]}}, {"charge": "−1", "unpaired_electrons": 0, "carriers": "on or beside the defect", "lowest_of_the_charges_tried_at_fermi_levels": "above 2.86 eV", "formation_energy_in_r2scan_ev": 7.36, "correction_included_in_hse06_ev": 0.05, "bonds_of_the_added_As": "O at 1.78, O at 1.78, O at 1.79 Å", "other_minima": [{"uncorrected_energy_over_this_in_hse06_ev": 0.23, "unpaired_electrons": 0}], "unpaired_electrons_tried_in_either_method": [0, 2], "starts": {"HSE06": 2, "r²SCAN": 31}, "largest_force_ev_per_angstrom": 0.008, "relaxed_positions_of_atoms_that_moved_over_0.15_angstrom": {"La1": [11.93, 1.74, 10.3], "La2": [5.41, 6.51, 3.5], "La3": [5.82, 3.78, 9.4], "La4": [1.59, 7.6, 2.08], "La5": [2.48, 5.5, 9.94], "La6": [10.87, 10.17, 4.34], "La7": [7.89, 5.82, 6.63], "La8": [8.26, 1.85, 0.69], "La9": [7.25, 9.61, 1.63], "La10": [2.46, 7.99, 5.64], "La11": [8.28, 9.0, 9.44], "La12": [11.04, 7.59, 7.64], "La13": [4.3, 11.42, 0.04], "La14": [9.92, 5.38, 10.08], "La15": [5.39, 9.73, 6.4], "La17": [9.54, 5.49, 2.54], "La18": [7.56, 0.6, 6.32], "La19": [2.63, 4.13, 3.87], "La20": [3.76, 1.47, 7.21], "O21": [11.69, 5.22, 3.95], "O22": [0.47, 5.01, 8.53], "O23": [4.92, 7.42, 1.21], "O24": [7.52, 1.9, 9.73], "O25": [5.51, 12.99, 9.71], "O26": [6.69, 2.61, 4.64], "O27": [5.9, 2.94, 7.11], "O28": [5.93, 5.78, 8.27], "O29": [0.47, 8.71, 11.46], "O30": [2.97, 9.53, 2.04], "O31": [7.04, 7.65, 5.25], "O32": [6.2, 2.95, 0.38], "O33": [8.48, 9.19, 3.54], "O34": [1.81, 0.92, 12.14], "O35": [9.12, 1.98, 4.88], "O36": [1.1, 3.53, 10.77], "O37": [1.98, 1.03, 5.71], "O38": [4.53, 4.26, 2.25], "O40": [5.79, 5.02, 5.33], "O42": [0.96, 3.75, 6.11], "O43": [10.65, 7.47, 1.67], "O44": [10.29, 5.54, 6.34], "O45": [0.74, 11.29, 8.15], "O46": [10.37, 11.48, 6.49], "O47": [8.48, 4.61, 4.57], "O48": [3.9, 1.97, 1.1], "O49": [8.46, 3.08, 2.56], "O50": [1.59, 3.13, 1.79], "O52": [4.11, 7.53, 7.34], "O53": [1.4, 5.45, 0.57], "O54": [4.63, 8.74, 4.13], "O55": [9.25, 1.84, 7.72], "O56": [5.24, 10.69, 2.36], "O57": [4.17, 4.34, 11.07], "O58": [3.03, 6.32, 3.79], "O59": [2.74, 3.76, 8.19], "O60": [9.56, 9.59, 0.32], "O61": [8.5, 5.54, 11.82], "O62": [11.33, 10.35, 2.1], "O63": [8.19, 4.15, 8.68], "O64": [0.74, 11.72, 4.45], "O65": [7.67, 10.14, 5.85], "O66": [6.94, 11.72, 11.47], "O68": [9.79, 2.91, 10.21], "O69": [7.46, 8.09, 11.46], "O70": [3.32, 10.77, 4.43], "O71": [10.2, 7.66, 10.54], "O72": [5.72, 11.93, 6.57], "O73": [4.91, 9.39, -0.58], "O74": [7.56, 11.34, 8.85], "O75": [2.43, 1.3, 3.18], "O76": [1.38, 7.54, 9.18], "O77": [4.08, 3.0, 5.26], "O78": [2.82, 7.98, 11.32], "O79": [3.31, 10.47, 7.51], "O80": [0.55, 9.15, 6.64], "O81": [10.21, 0.59, 11.42], "O82": [0.99, 6.28, 5.97], "O83": [2.08, 10.03, 9.93], "O84": [10.39, 9.82, 8.6], "O85": [8.89, 11.5, 1.95], "O86": [7.36, 6.57, 2.19], "O87": [4.7, 7.19, 9.99], "O88": [10.79, 4.32, 0.95], "O89": [0.4, 2.37, 8.12], "O90": [9.61, 8.33, 5.73], "Si91": [0.76, 3.98, 0.64], "Si92": [10.54, 8.24, 0.28], "Si93": [6.97, 12.31, 9.97], "Si94": [10.2, 10.93, 1.16], "Si95": [1.17, 3.74, 7.79], "Si96": [8.2, 8.78, 5.09], "Si97": [11.25, 10.63, 7.54], "Si98": [1.63, 8.56, 10.36], "Si100": [4.04, 9.92, 3.15], "Si101": [8.21, 3.08, 4.15], "Si102": [5.59, 3.46, 5.58], "Si103": [5.26, 7.25, 8.42], "Si104": [4.48, 8.17, 11.32], "Si105": [1.88, 0.25, 4.31], "Si106": [8.79, 2.67, 8.97], "Si107": [11.66, 5.48, 5.53], "Si108": [2.37, 1.7, 1.62], "Si109": [4.74, 3.42, 0.89], "As110": [6.96, 6.21, 0.48]}}]}